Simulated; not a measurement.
{"material": "CaAuAl", "space_group": "Pnma (62)", "method": "Plane-wave PAW DFT in our DFT code, on a perfect, fully ordered crystal, which may really be disordered, or stable only at another pressure or temperature. The main method, r²SCAN, relaxed it at 0 K within its space group, and searched its primitive cell for a lower electronic or magnetic state. Its Fermi surface is in r²SCAN, PBEsol, LAK (the meta-GGA of Lebeda, Aschebrock and Kümmel), HSE06 and r²SCAN with spin–orbit coupling, all from that structure and any moments, with no further search. Spin–orbit coupling is left out unless it's named. The interpolated bands were cut into sheets at a row of energies, for a thermal mean at 295 K, and Chambers's formula was summed over the electrons' semiclassical orbits on them, without magnetic breakdown. Except in any section on phonons, the scattering isn't calculated. Every state is assumed to have either the same mean free path λ or the same relaxation time, whose size then cancels from the weak-field Hall coefficient. In PBEsol and HSE06 the sheets are the program's coarser ones, since the run with the usual ones failed. The Hall tensors for assumed scattering in PBEsol and HSE06, at 295 K, and any bands' parts of them, come instead from further runs, in which our own code summed the weak-field limit of Chambers's formula over the sheets' triangles, with no orbits. Those sheets were cut at the usual accuracy.", "definitions": "The Hall tensor R is that of E = (R B) × J, and is negative for electrons. Its mean is a third of its trace. The Hall density is 1/|eR|, from that mean, and counts the carriers only for a single round pocket. ρλ is the resistivity times an equal path, and its mean is that of the mean conductivity. The Hall mobility is the size of the mean R over the mean resistivity, so in an anisotropic metal it mixes directions. It's left out where the anisotropy is extreme, or puts it above the mobility for every choice of axes. The ballistic conductance is per area of the named plane. x lies along a, y in the plane of a and b, and z at right angles to both.", "tests": "Our tests, as shares of a Hall tensor's largest component (or of 0.5e-10 m³/C, if that is more), for assumed scattering: in the main method, finer meshes and sheets moved about 4,000 metals' tensors at 0 K by a median 0.3%, about one in 100 by over 10%, and the worst by 56%. Our own sum over the triangles stands in for the orbits where the usual sheets failed, where ρλ differs over tenfold between directions, or where the tensors at 0 and 295 K lie very far apart. In PBEsol, VASP with BoltzTraP2 repeated 131 cells of up to 8 atoms within a median 2.5% for equal paths and 5% for equal times, though a tenth were over about 20% off, and the worst 73%. The finer settings moved the mean transverse magnetoresistance at 100 T nm by a median 0.3% of itself and up to 20%, where it's over 0.001%. HSE06's k-mesh is twice as coarse as the others', and neither it nor the phonons' meshes were tested.", "lab_check": "Our Hall coefficients missed their lab check, which was fixed beforehand for equal paths. In 15 nonmagnetic compounds at room temperature, two of them silicides and none an aluminide, the main method's differed from the measured ones by a median 59%, with one sign wrong, and 5 of 14 elements' signs were wrong too. For equal times the compounds' differed by 57%, with no sign wrong. With the phonons' own scattering they differed by 39%, with no sign wrong, in the 14 that gave a value. Most of the measurements are of films or were read off figures, and three doubtful ones were left out. Other studies of three of our worst misses, which we looked for only afterwards, differ from those used by up to tenfold and lie nearer to ours, so these figures may overstate our errors up to twofold.", "series": ["Crystals in Pnma with 4 Al, 4 Au and 4 X in the primitive cell: Hall coefficients", "Crystals in Pnma with 4 Au, 4 Ca and 4 X in the primitive cell: Hall coefficients"], "doubts": ["Some of these results are doubtful; see the notes after them."], "with_the_phonons'_scattering": "Its phonons weren't calculated, so its stability is unchecked too.", "Hall_coefficient_at_295_K_for_assumed_scattering_1e-10_m3_C": {"r²SCAN": {"equal_mean_free_paths": {"field along a": 0.35, "field along b": -0.87, "field along c": 0.6, "mean": 0.027}, "equal_relaxation_times": {"field along a": 3.15, "field along b": -1.48, "field along c": 2.81, "mean": 1.49}}, "PBEsol": {"equal_mean_free_paths": {"field along a": 0.08, "field along b": -2.29, "field along c": 0.734, "mean": -0.494}, "equal_relaxation_times": {"field along a": 2.86, "field along b": -2.13, "field along c": 2.84, "mean": 1.19}}, "LAK": {"equal_mean_free_paths": {"field along a": 0.347, "field along b": -0.433, "field along c": 0.407, "mean": 0.107}, "equal_relaxation_times": {"field along a": 3.06, "field along b": -1.34, "field along c": 2.63, "mean": 1.45}}, "HSE06": {"equal_mean_free_paths": {"field along a": 0.358, "field along b": -0.736, "field along c": 0.093, "mean": -0.095}, "equal_relaxation_times": {"field along a": 2.56, "field along b": -1.68, "field along c": 1.95, "mean": 0.943}}, "r²SCAN with spin–orbit coupling": {"equal_mean_free_paths": {"field along a": 0.537, "field along b": -3.3, "field along c": 1.15, "mean": -0.54}, "equal_relaxation_times": {"field along a": 2.67, "field along b": -4.63, "field along c": 2.84, "mean": 0.293}}}, "its_mean_for_equal_paths": {"sign": "The methods disagree on its sign.", "range_across_methods_1e-10_m3_C": 0.647, "as_percent_of_their_mean_size": 260.0, "equal_times_give_the_opposite_sign_in": ["PBEsol", "HSE06", "r²SCAN with spin–orbit coupling"]}, "from_that_mean": {"LAK": {"sign": "as of holes", "Hall_density_1e22_per_cm3": 58.3, "Hall_density_per_atom": 12.4, "Hall_mobility_for_each_nm_of_path_cm2_V_s": 0.0528}}, "by_band_in_r²SCAN_for_equal_paths": {"about": "The bands near the Fermi level, upwards in energy, but for those with next to no part. Two that a screw axis sticks together on a face of the zone count as one.", "bands": [{"percent_of_the_conductivity": 0.1, "part_of_the_mean_Hall_coefficient_1e-10_m3_C": 0.116}, {"percent_of_the_conductivity": 50.2, "part_of_the_mean_Hall_coefficient_1e-10_m3_C": 4.66}, {"percent_of_the_conductivity": 49.7, "part_of_the_mean_Hall_coefficient_1e-10_m3_C": -4.75}]}, "magnetoresistance": {"about": "The rise of the resistivity in a field, in % and to no finer than 0.001, for equal paths. It depends only on the field times the path. A mean is over fields and currents along x, y and z. These values have no lab check.", "transverse_mean": {"r²SCAN": {"100 T nm": 1.9, "1000 T nm": 46.0}, "PBEsol": {"100 T nm": 2.0, "1000 T nm": 48.0}, "LAK": {"100 T nm": 1.9, "1000 T nm": 45.0}, "HSE06": {"100 T nm": 1.8, "1000 T nm": 44.0}, "r²SCAN with spin–orbit coupling": {"100 T nm": 2.2, "1000 T nm": 52.0}}, "longitudinal_mean": {"r²SCAN": {"100 T nm": 0.85, "1000 T nm": 17.0}, "PBEsol": {"100 T nm": 0.89, "1000 T nm": 18.0}, "LAK": {"100 T nm": 0.85, "1000 T nm": 16.0}, "HSE06": {"100 T nm": 0.86, "1000 T nm": 16.0}, "r²SCAN with spin–orbit coupling": {"100 T nm": 0.65, "1000 T nm": 15.0}}, "in_r²SCAN_at_100_T_nm": {"field along x": {"current along x": 1.2, "current along y": 0.83, "current along z": 2.4}, "field along y": {"current along x": 2.5, "current along y": 0.42, "current along z": 1.4}, "field along z": {"current along x": 3.2, "current along y": 0.96, "current along z": 0.93}}}, "Fermi_surface": {"r²SCAN": {"rho_lambda_1e-16_ohm_m2": {"along a": 26.2, "along b": 16.7, "along c": 19.7, "mean": 20.1}, "mean_speed_1e5_m_s": 6.71, "ballistic_conductance_1e15_S_m2": {"(001)": 0.358, "(100)": 0.31, "(010)": 0.406, "(110)": 0.39, "(101)": 0.348, "(011)": 0.414, "(111)": 0.391}}, "PBEsol": {"rho_lambda_1e-16_ohm_m2": {"along a": 25.2, "along b": 16.3, "along c": 19.8, "mean": 19.8}, "mean_speed_1e5_m_s": 6.19, "ballistic_conductance_1e15_S_m2": {"(001)": 0.362, "(100)": 0.319, "(010)": 0.417, "(110)": 0.401, "(101)": 0.354, "(011)": 0.421, "(111)": 0.399}}, "LAK": {"rho_lambda_1e-16_ohm_m2": {"along a": 26.6, "along b": 16.8, "along c": 19.7, "mean": 20.3}, "mean_speed_1e5_m_s": 6.9, "ballistic_conductance_1e15_S_m2": {"(001)": 0.357, "(100)": 0.306, "(010)": 0.403, "(110)": 0.386, "(101)": 0.345, "(011)": 0.412, "(111)": 0.388}}, "HSE06": {"rho_lambda_1e-16_ohm_m2": {"along a": 26.8, "along b": 16.8, "along c": 19.6, "mean": 20.3}, "mean_speed_1e5_m_s": 7.76, "ballistic_conductance_1e15_S_m2": {"(001)": 0.36, "(100)": 0.305, "(010)": 0.403, "(110)": 0.387, "(101)": 0.345, "(011)": 0.413, "(111)": 0.389}}, "r²SCAN with spin–orbit coupling": {"rho_lambda_1e-16_ohm_m2": {"along a": 29.9, "along b": 16.8, "along c": 21.5, "mean": 21.5}, "mean_speed_1e5_m_s": 5.85, "ballistic_conductance_1e15_S_m2": {"(001)": 0.33, "(100)": 0.274, "(010)": 0.394, "(110)": 0.373, "(101)": 0.317, "(011)": 0.396, "(111)": 0.373}}}, "at_0_K": {"Hall_coefficient_1e-10_m3_C": {"r²SCAN": {"equal_mean_free_paths": {"field along a": 0.365, "field along b": -0.616, "field along c": 1.25, "mean": 0.334}, "equal_relaxation_times": {"field along a": 3.32, "field along b": -1.43, "field along c": 3.09, "mean": 1.66}}}, "largest_change_of_a_component_with_finer_meshes_and_sheets_in_r²SCAN": {"equal_mean_free_paths": {"1e-10_m3_C": 0.002, "percent_of_the_largest_component": 0.2}, "equal_relaxation_times": {"1e-10_m3_C": 0.009, "percent_of_the_largest_component": 0.3}}}, "copper_calculated_likewise": {"Hall_coefficient_at_295_K_1e-10_m3_C": {"with_the_phonons'_scattering": {"r²SCAN": -0.399, "PBEsol": -0.389, "RPBE": -0.477}, "equal_mean_free_paths": {"r²SCAN": -0.357, "PBEsol": -0.358, "LAK": -0.35, "HSE06": -0.375}, "equal_relaxation_times": {"r²SCAN": -0.452, "PBEsol": -0.453, "LAK": -0.444, "HSE06": -0.472}}, "transverse_magnetoresistance_at_100_T_nm_percent": {"r²SCAN": 0.027, "PBEsol": 0.027, "LAK": 0.027, "HSE06": 0.028}}, "structure_in_r²SCAN": {"conventional_cell": {"lengths_A": [7.2869, 4.5124, 7.754], "angles_deg": [90.0, 90.0, 90.0]}, "primitive_vectors_A": [[7.2869, 0.0, 0.0], [0.0, 4.5124, 0.0], [0.0, 0.0, 7.754]], "fractional_sites": [["Ca", 0.0166, 0.25, 0.1806], ["Ca", 0.4834, 0.75, 0.6806], ["Ca", 0.9834, 0.75, 0.8194], ["Ca", 0.5166, 0.25, 0.3194], ["Au", 0.2909, 0.25, 0.8838], ["Au", 0.2091, 0.75, 0.3838], ["Au", 0.7091, 0.75, 0.1162], ["Au", 0.7909, 0.25, 0.6162], ["Al", 0.1512, 0.25, 0.5664], ["Al", 0.3488, 0.75, 0.0664], ["Al", 0.8488, 0.75, 0.4336], ["Al", 0.6512, 0.25, 0.9336]]}, "notes_on_the_results": {"doubts": ["In HSE06 the program warned of a possible lower state, with a gap or unpaired spins, though true metals can get that warning too. None was searched for.", "In r²SCAN its bands' parts of the mean Hall coefficient for equal paths nearly cancel, so unequal scattering could change even its sign."]}, "run_times": ["r²SCAN relaxation of the crystal, with a search for lower electronic states, in our DFT code (12 atoms): 364 s on 32 vCPUs (Intel Xeon).", "r²SCAN Fermi sheets at 295 K, with their orbits in a magnetic field, in our DFT code (12 atoms): 540 s on 16 vCPUs (Intel Xeon).", "r²SCAN Fermi sheets at 0 K, with their orbits in a magnetic field, in our DFT code, 2 runs (12 atoms): 57 to 159 s each on 16 vCPUs (Intel Xeon).", "PBEsol Fermi sheets at 295 K, with their orbits in a magnetic field, in our DFT code, in which at least one calculation stopped for want of memory: 192 s on 16 vCPUs (Intel Xeon).", "PBEsol Fermi sheets at 295 K, with their orbits in a magnetic field, in our DFT code (12 atoms): 45 s on 16 vCPUs (Intel Xeon).", "LAK Fermi sheets at 295 K, with their orbits in a magnetic field, in our DFT code (12 atoms): 222 s on 16 vCPUs (AMD EPYC).", "HSE06 Fermi sheets at 295 K, with their orbits in a magnetic field, in our DFT code, in which at least one calculation stopped for want of memory: 253 s on 16 vCPUs (Intel Xeon).", "HSE06 Fermi sheets at 295 K, with their orbits in a magnetic field, in our DFT code (12 atoms): 234 s on 16 vCPUs (Intel Xeon).", "r²SCAN with spin–orbit coupling Fermi sheets at 295 K, with their orbits in a magnetic field, in our DFT code (12 atoms): 256 s on 16 vCPUs (AMD EPYC).", "PBEsol Fermi sheets at 295 K, for the sum over their triangles, in our DFT code (12 atoms): 464 s on 16 vCPUs (Intel Xeon).", "HSE06 Fermi sheets at 295 K, for the sum over their triangles, in our DFT code (12 atoms): 447 s on 16 vCPUs (AMD EPYC)."]}